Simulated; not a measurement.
{"formula": "B2H6", "space_group": "P2_1/c", "property": "spin–orbit splittings at the band edges", "method": {"name": "r²SCAN with spin–orbit coupling", "program": "dft", "known_error": "In our tests on 11 semiconductors with no atom heavier than tellurium, r²SCAN's split-off energies were typically 5% under the measured ones (in Carrier and Wei, arXiv:cond-mat/0403409), while its gaps are usually too narrow, and its spin splittings have had only one test against measurement (Sakano et al., arXiv:1205.3005)."}, "notes": ["The bands, and so the gap, were made self-consistent with spin–orbit coupling, with no atom moved.", "The crystal has an inversion, which with time reversal keeps every level twofold, so no band's spins are split.", "Coordinates of k are in the reciprocal axes of the conventional cell.", "The remaining notes are on the crystal's structure and ground state.", "In a crystal of molecules, the gap in r²SCAN+rVV10 was typically 35 to 45% narrower than by G₀W₀ in our tests."], "structure": {"cell": {"a": 4.222, "b": 6.114, "c": 6.011, "beta": 115.87}, "sites": [["B", "4e", 0.1469, 0.0437, 0.1471], ["H", "4e", 0.0992, 0.5077, 0.821], ["H", "4e", 0.143, 0.6322, 0.5202], ["H", "4e", 0.3907, 0.1544, 0.1693]], "relaxed_in": "r²SCAN+rVV10", "starting_structure": "a measured one from the Crystallography Open Database"}, "values": {"r²SCAN_gap_without_the_coupling_eV": 5.78, "r²SCAN_gap_with_the_coupling_eV": 5.78, "valence_top_at": "near k = (0.08, 0, −0.29)", "conduction_bottom_at": "near k = (0.27, 0, −0.12)", "valence_spin_splitting_meV": 0, "valence_spin_splitting_coefficient_α_eV_Å": 0, "conduction_spin_splitting_meV": 0, "conduction_spin_splitting_coefficient_α_eV_Å": 0}, "ground_state": {"method": "r²SCAN+rVV10", "program": "dft", "energy_above_hull_meV_per_atom": 14, "magnetic_order": "none"}, "notes_on_the_results": {"notes": ["Without the coupling, neither edge is a threefold level that lies clear of the other bands, so no split-off energy is given.", "The remaining notes are on the crystal's structure and ground state.", "Its volume ends 12% smaller than in the measured structure from which it began. The calculation leaves out thermal and zero-point expansion."]}, "run_times": {"this_property": ["r²SCAN single point, 2 runs (16 atoms): 5 s (72 k-points) and 10 s (264 k-points) on 4 vCPUs (AMD EPYC).", "r²SCAN single point with band energies (16 atoms, 72 k-points, bands at 136 k-points): 5 s on 16 vCPUs (AMD EPYC).", "r²SCAN single point with band energies, 2 runs (16 atoms, 72 k-points): 6 s (bands at 41 k-points) and 7 s (bands at 25 k-points) on 4 vCPUs (AMD EPYC).", "r²SCAN+SOC single point with band energies (16 atoms, 72 k-points, with a search for the band edges over many further k-points): 5 s on 16 vCPUs (AMD EPYC).", "Together these used 4.5 vCPU-minutes."]}}